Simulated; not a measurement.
{"formula": "C14H17NO3", "space_group": "P-1", "property": "band gap", "method": {"name": "HSE06, without phonons or spin–orbit coupling, but for the values that name the coupling", "program": "dft", "known_error": ""}, "notes": ["HSE06's band edges were sought on its k-mesh, at points where the ground state's bands lie at or near their edges, and where its own levels pointed to a narrower gap. So a place that symmetry doesn't fix is usually taken from those bands, and is only rough.", "Coordinates of k are in the reciprocal axes of the conventional cell."], "structure": {"cell": {"a": 5.222, "b": 8.906, "c": 13.52, "alpha": 75.07, "beta": 81.93, "gamma": 82.29}, "sites": [["C", "2i", 0.0294, 0.2721, 0.4346], ["C", "2i", 0.1038, 0.9498, 0.7347], ["C", "2i", 0.1485, 0.1678, 0.9401], ["C", "2i", 0.1451, 0.7932, 0.7838], ["C", "2i", 0.1916, 0.6228, 0.5373], ["C", "2i", 0.2206, 0.324, 0.3611], ["C", "2i", 0.2365, 0.4421, 0.85], ["C", "2i", 0.2893, 0.0201, 0.6586], ["C", "2i", 0.3563, 0.2805, 0.9045], ["C", "2i", 0.3693, 0.7027, 0.7554], ["C", "2i", 0.4362, 0.7839, 0.1704], ["C", "2i", 0.4446, 0.2296, 0.3248], ["C", "2i", 0.4705, 0.2977, 0.9993], ["C", "2i", 0.4881, 0.0687, 0.3697], ["H", "2i", -0.0099, 0.2098, 0.9908], ["H", "2i", 0.0736, -0.0178, 0.244], ["H", "2i", 0.0249, 0.1503, 0.4749], ["H", "2i", 0.0036, 0.7391, 0.8439], ["H", "2i", 0.0681, 0.148, 0.8751], ["H", "2i", 0.2028, 0.4489, 0.327], ["H", "2i", 0.2364, 0.0555, 0.9823], ["H", "2i", 0.2602, 0.1436, 0.6218], ["H", "2i", 0.2681, 0.7171, 0.1929], ["H", "2i", 0.3218, 0.3519, 0.0483], ["H", "2i", 0.3458, 0.0126, 0.429], ["H", "2i", 0.3671, 0.9037, 0.1329], ["H", "2i", 0.3665, 0.6313, 0.0218], ["H", "2i", 0.3952, 0.4952, 0.1848], ["H", "2i", 0.4607, 0.8174, 0.9554], ["H", "2i", 0.5079, 0.6178, 0.4449], ["H", "2i", 0.5184, 0.787, 0.2397], ["O", "2i", 0.0014, 0.4758, 0.8464], ["O", "2i", 0.2322, 0.4838, 0.583], ["O", "2i", 0.3497, 0.6921, 0.4585], ["N", "2i", 0.4161, 0.5455, 0.8074]], "relaxed_in": "r²SCAN+rVV10", "starting_structure": "a measured one from the Crystallography Open Database"}, "values": {"band_gap_eV": 3.27, "gap_type": "indirect", "valence_top_at": "zone-boundary point k = (0.5, 0, 0.5)", "conduction_bottom_at": "zone-boundary point k = (0, 0.5, 0)", "least_direct_gap_eV": 3.41, "least_direct_gap_at": "near k = (0.45, 0.05, 0.54)", "band_gap_with_spin_orbit_eV": 3.27}, "ground_state": {"method": "r²SCAN+rVV10", "program": "dft", "energy_above_hull_meV_per_atom": 138, "band_gap_eV": 2.56, "magnetic_order": "none"}, "notes_on_the_results": {"notes": ["Spin–orbit coupling doesn't change the gap in r²SCAN on this structure, and so is taken not to change HSE06's.", "The remaining notes are on the crystal's structure and ground state.", "Its volume ends 7% smaller than in the measured structure from which it began. The calculation leaves out thermal and zero-point expansion."]}, "run_times": {"this_property": ["HSE06 single point with band energies (70 atoms, 20 k-points, bands at 7 k-points): 48 s on 32 vCPUs (Intel Xeon).", "r²SCAN single point, 2 runs (70 atoms): 11 s (24 k-points) and 70 s (80 k-points) on 16 vCPUs (Intel Xeon).", "r²SCAN single point with band energies, 3 runs (70 atoms, 24 k-points): from 17 s (bands at 30 k-points) to 34 s (bands at 81 k-points) on 16 vCPUs (Intel Xeon), summing to 69 s.", "r²SCAN+SOC single point with band energies (70 atoms, 24 k-points, with a search for the band edges over many further k-points): 49 s on 16 vCPUs (Intel Xeon).", "Together these used 79 vCPU-minutes.", "Of these, the runs added for a study of the band edges with spin–orbit coupling (methods run: r²SCAN, r²SCAN+SOC) used 53 vCPU-minutes.", "A calculation may also rest on runs that weren't added for it."]}}